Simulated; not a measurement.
{"film": "amorphous Y₂O₃", "guest": "Sb", "method": "Plane-wave PAW DFT in our DFT code, at Γ, in fixed periodic cells with one added atom of the guest. Many starts were proposed by a learned potential, and r²SCAN found every structure here, with a cutoff of 330 eV, coarse grids and a held total spin. Energies are single points at those structures, with a free spin and the program's search for lower electronic states, in r²SCAN, r²SCAN+rVV10 and PBEsol at 570 eV, and in HSE06 and DD-PBE0 at 510 eV. (The cutoffs are smooth, and the program's warnings quote their upper ends, 10% higher.) Another method may prefer another site, spin or path than r²SCAN's. DD-PBE0 is PBE0 with 1/ε∞ of exact exchange, here 0.26. A full shell with a wide gap was tested for a magnetic state only in r²SCAN. There is no spin–orbit coupling, and no thermal or zero-point term. A cell's highest filled and lowest empty Kohn–Sham levels are given where they lie at the guest, shifted for its images, which can put them outside the gap.", "cells": "The film is modelled by 6 periodic cells, with no surface, which were chosen from 12 for a low energy and a wide gap. First the learned potential PET-MAD-S 1.6 quenched them from the melt at a median rate of about 600 K/ps, with springs to keep hot anions from pairing. r²SCAN, in an earlier build of our DFT code, then aged each by keeping whichever of over 100 local disturbances lowered it, and r²SCAN+rVV10 relaxed it to zero stress. This record uses 1 of them. Cell 1 is left out, as its film partly crystallised during the searches.", "check_against_measurements": "We found no measured energy of solution or charge level to check these against. Ten ions' bonds in silica, two silicate glasses and As₂Se₃ were a mean of 3.7% from those in X-ray absorption, and mostly too long, which missed our mark of 3%. The measured ions have compensating charges nearby, which these lack, and six are in a glass of another composition.", "known_errors": "Cells scatter by a median 0.14 eV, and in 10 trials another seed's first search moved the stablest energy by a mean of 0.15 eV (each about 6% of a typical one), and at worst by 0.65 eV. In cells four times as large, 9 energies at charge +1 moved by a mean of 0.02 eV (about 1%), 16 at +2 by 0.10 eV (2%), and 10 at higher charges by 0.25 eV (5%), and at worst by 0.53 eV. About a tenth of charged sites have a potential that is centred away from the guest, and can be further off. VASP's r²SCAN, at the same structures, differed from 21 energies of solution by a mean of 0.04 eV (1.5%). A search twice as hard found a site over 0.1 eV lower for 16 of 81 charges, and ended that much higher for 3. Real films have rarer and deeper sites, and other defects, than a few small cells do, and their density may differ.", "film_alone": {"atoms_in_a_cell": {"O": 63, "Y": 42}, "density_g_per_cm3": 5.19, "r²SCAN_permittivity_at_Γ_as_a_median_of_three_cells": {"static": 17.87, "optical": 3.85}, "gap_at_Γ_eV": {"r²SCAN": 4.22, "r²SCAN+rVV10": 4.15, "PBEsol": 3.64, "HSE06": 5.21, "DD-PBE0": 6.03}}, "definitions": "An energy of solution is that of moving one atom from its own crystal (rhombohedral Sb, relaxed in each semilocal method on a dense mesh), or from the vacuum, to the lowest site found in a cell. Any electrons go to or from the middle of that method's gap. A real contact sets another Fermi level, and each eV higher adds the charge × 1 eV, so a negative energy needn't mean that the metal dissolves. A charge is the whole cell's, and needn't be the guest's oxidation state. Its images are corrected by Kumagai and Oba's scheme. Charges from −1 to +5 were tried. A learned potential relaxed over 100 starts in a cell, in its voids and its bonds, and at each charge r²SCAN relaxed the lowest few and some others. In cell 1 r²SCAN also started from low sites found there for Mo, Au and Ni. In cell 2 r²SCAN also started from low sites found there for Au, Fe and Mo. The guest replaces no atom, so a slow reaction with the film could end lower. A charge has values only if r²SCAN leaves no loose electron, hole or spin in the film in at least half of the cells, though the film's own bonds may take up or give a pair of electrons. A level under 0 or over the gap lies in a band. Two of the film's atoms count as bonded up to 0.33 Å over their covalent radii's sum, unless both are Si, Ge, B or P and they share two or more N, O or C neighbours. A bond is listed as broken or made only if their distance also changes by over 0.5 Å, and a metal's contacts with metals, Si or Ge aren't listed.", "stablest_charge_at_mid-gap": {"r²SCAN": "+3", "r²SCAN+rVV10": "+3", "PBEsol": "+3", "HSE06": "+3", "DD-PBE0": "+3"}, "its_mean_energy_of_solution_eV": {"from_its_crystal": {"r²SCAN": 1.21, "r²SCAN+rVV10": 0.88, "PBEsol": 0.84}, "from_the_free_atom": {"r²SCAN": -1.33, "r²SCAN+rVV10": -1.91, "PBEsol": -2.26, "HSE06": -1.9, "DD-PBE0": -2.04}}, "references'_moments_μB": {"the_free_atom": 3.0}, "mean_charge_levels_over_the_valence_edge_eV": {"r²SCAN": {"+5/+3": 0.88, "+3/−1": 2.46}, "r²SCAN+rVV10": {"+5/+3": 0.87, "+3/−1": 2.44}, "PBEsol": {"+5/+3": 0.58, "+3/+1": 2.15, "+1/−1": 2.2}, "HSE06": {"+5/+3": 1.57, "+3/−1": 3.18}, "DD-PBE0": {"+5/+3": 2.02, "+3/−1": 3.62}}, "methods_agree_on": {"the_stablest_charge": true, "the_sign_from_its_crystal": true, "the_sign_from_the_free_atom": true}, "by_charge": {"−1": {"mean_from_its_crystal_eV": {"r²SCAN": 2.6, "r²SCAN+rVV10": 2.35, "PBEsol": 2.25}, "mean_from_the_free_atom_eV": {"r²SCAN": 0.06, "r²SCAN+rVV10": -0.44, "PBEsol": -0.84, "HSE06": 0.39, "DD-PBE0": 0.4}, "r²SCAN_lowest_sites": {"cell 2": {"from_its_crystal_eV": 2.6, "charge_correction_in_that_eV": 0.12, "film's_bonds_changed": {"broken": {"Y–O": 11}, "made": {"Y–O": 10}}, "neighbours_Å": "O 2.15, Y 2.90, Y 3.06, Y 3.09, Y 3.67", "guest's_Bader_charge_e": -0.55, "cell's_moment_μB": 0, "highest_filled_level": {"over_the_film's_valence_edge_eV": 1.82, "share_on_the_guest": 0.48}, "atoms_within_3.6_Å_of_the_guest_xyz": "O 1.06 1.66 -0.84; O -0.84 -2.41 1.06; Y -2.32 1.44 0.99; Y 2.95 0.44 -0.10; Y -2.29 -1.90 -0.74; Y 0.95 -1.82 -2.31; O 2.46 -1.01 1.62; Y 0.64 -1.78 2.70; O 0.36 0.01 -3.35; O -1.61 2.93 -0.42; O 2.88 -1.59 -1.09; O 2.21 2.03 1.76"}}}, "0": {"mean_from_its_crystal_eV": {"r²SCAN": 2.72, "r²SCAN+rVV10": 2.44, "PBEsol": 2.34}, "mean_from_the_free_atom_eV": {"r²SCAN": 0.18, "r²SCAN+rVV10": -0.35, "PBEsol": -0.76, "HSE06": 0.34, "DD-PBE0": 0.31}, "r²SCAN_lowest_sites": {"cell 2": {"from_its_crystal_eV": 2.72, "film's_bonds_changed": {"broken": {"Y–O": 10}, "made": {"Y–O": 10}}, "neighbours_Å": "O 2.23, O 2.33, Y 2.97, Y 3.06", "guest's_Bader_charge_e": 0.0, "cell's_moment_μB": 1.0, "guest's_Hirshfeld_moment_μB": 0.47, "highest_filled_level": {"over_the_film's_valence_edge_eV": 1.69, "share_on_the_guest": 0.43}, "lowest_empty_level": {"over_the_film's_valence_edge_eV": 2.76, "share_on_the_guest": 0.43}, "atoms_within_3.6_Å_of_the_guest_xyz": "O 1.17 1.71 -0.83; O -0.75 -1.99 0.93; O 2.19 -0.74 1.44; Y -2.36 1.51 0.98; Y 0.87 -1.73 -2.37; Y -2.37 -1.79 -0.80; Y 3.07 0.59 -0.32; Y 0.49 -1.59 2.76; O 2.82 -1.44 -1.17; O 0.26 0.09 -3.40; O -1.64 2.98 -0.48; O -0.61 -3.18 -1.43; O 2.06 2.20 1.91"}}}, "+1": {"mean_from_its_crystal_eV": {"r²SCAN": 1.93, "r²SCAN+rVV10": 1.62, "PBEsol": 1.5}, "mean_from_the_free_atom_eV": {"r²SCAN": -0.61, "r²SCAN+rVV10": -1.17, "PBEsol": -1.6, "HSE06": -0.71, "DD-PBE0": -0.78}, "r²SCAN_lowest_sites": {"cell 2": {"from_its_crystal_eV": 1.93, "charge_correction_in_that_eV": 0.04, "film's_bonds_changed": {"broken": {"Y–O": 14}, "made": {"Y–O": 10}}, "neighbours_Å": "O 2.04, O 2.15, O 2.22, Y 2.98, Y 3.13", "guest's_Bader_charge_e": 0.65, "cell's_moment_μB": 0, "highest_filled_level": {"over_the_film's_valence_edge_eV": 1.35, "share_on_the_guest": 0.43}, "lowest_empty_level": {"over_the_film's_valence_edge_eV": 3.9, "share_on_the_guest": 0.27}, "atoms_within_3.6_Å_of_the_guest_xyz": "O 1.44 -0.82 1.19; O 1.38 1.39 -0.89; O -1.56 -1.22 1.01; Y -2.61 1.02 1.01; Y 0.48 -1.97 -2.39; Y -0.13 -1.72 2.72; O 2.45 -1.67 -1.27; Y 0.63 3.14 0.38; O 1.67 2.02 2.04; O -2.13 2.57 -0.59; O -0.15 -0.19 -3.46; Y -2.76 -1.99 -0.76; Y 3.36 0.35 -0.90"}}}, "+2": {"mean_from_its_crystal_eV": {"r²SCAN": 2.11, "r²SCAN+rVV10": 1.8, "PBEsol": 1.57}, "mean_from_the_free_atom_eV": {"r²SCAN": -0.43, "r²SCAN+rVV10": -0.99, "PBEsol": -1.53, "HSE06": -0.8, "DD-PBE0": -0.88}, "r²SCAN_lowest_sites": {"cell 2": {"from_its_crystal_eV": 2.11, "charge_correction_in_that_eV": 0.2, "film's_bonds_changed": {"broken": {"Y–O": 11}, "made": {"Y–O": 11}}, "neighbours_Å": "O 2.01, O 2.08, O 2.21, Y 3.07, Y 3.26", "guest's_Bader_charge_e": 1.23, "cell's_moment_μB": 1.0, "guest's_Hirshfeld_moment_μB": 0.47, "highest_filled_level": {"over_the_film's_valence_edge_eV": 1.68, "share_on_the_guest": 0.42}, "lowest_empty_level": {"over_the_film's_valence_edge_eV": 2.86, "share_on_the_guest": 0.42}, "atoms_within_3.6_Å_of_the_guest_xyz": "O -1.72 -0.57 0.87; O 1.01 -1.06 1.48; O -1.12 1.78 -0.65; O 1.77 -1.97 -1.21; O 0.74 2.00 2.06; Y -0.21 -1.96 -2.35; O 2.07 1.05 -2.20; Y 3.16 -0.24 -0.75; Y 0.01 1.70 -2.85; Y -2.92 1.41 0.87; Y -0.69 -1.77 2.85; Y -0.11 3.42 0.50; O -1.03 -0.15 -3.32"}}}, "+3": {"mean_from_its_crystal_eV": {"r²SCAN": 1.21, "r²SCAN+rVV10": 0.88, "PBEsol": 0.84}, "mean_from_the_free_atom_eV": {"r²SCAN": -1.33, "r²SCAN+rVV10": -1.91, "PBEsol": -2.26, "HSE06": -1.9, "DD-PBE0": -2.04}, "r²SCAN_lowest_sites": {"cell 2": {"from_its_crystal_eV": 1.21, "charge_correction_in_that_eV": 0.27, "film's_bonds_changed": {"broken": {"Y–O": 26}, "made": {"Y–O": 26}}, "neighbours_Å": "O 1.95, O 1.96, O 2.10, O 2.17", "guest's_Bader_charge_e": 1.86, "cell's_moment_μB": 0, "highest_filled_level": {"over_the_film's_valence_edge_eV": 0.31, "share_on_the_guest": 0.24}, "atoms_within_3.6_Å_of_the_guest_xyz": "O -0.97 1.27 -1.12; O -1.39 -0.38 1.33; O 1.34 1.40 0.82; O -0.70 -1.46 -1.45; Y 0.79 -2.92 -0.19; Y 2.69 -0.33 1.47; O 2.09 0.68 -2.56; O -1.68 2.41 1.67; Y -2.51 -0.28 -2.27; Y 0.68 -0.82 -3.29; Y -2.52 -2.33 1.07"}}}, "+4": {"mean_from_its_crystal_eV": {"r²SCAN": 3.64, "r²SCAN+rVV10": 3.29, "PBEsol": 2.98}, "mean_from_the_free_atom_eV": {"r²SCAN": 1.1, "r²SCAN+rVV10": 0.5, "PBEsol": -0.12, "HSE06": 0.27, "DD-PBE0": 0.14}, "r²SCAN_lowest_sites": {"cell 2": {"from_its_crystal_eV": 3.64, "charge_correction_in_that_eV": 1.11, "film's_bonds_changed": {"broken": {"Y–O": 8}, "made": {"Y–O": 8}}, "neighbours_Å": "O 2.02, O 2.02, O 2.05, O 2.06, O 2.18, Y 3.52", "guest's_Bader_charge_e": 2.26, "cell's_moment_μB": 1.0, "guest's_Hirshfeld_moment_μB": 0.31, "highest_filled_level": {"over_the_film's_valence_edge_eV": 0.02, "share_on_the_guest": 0.29}, "lowest_empty_level": {"over_the_film's_valence_edge_eV": 1.15, "share_on_the_guest": 0.31}, "atoms_within_3.6_Å_of_the_guest_xyz": "O 0.52 -0.89 -1.74; O -1.77 -0.98 0.04; O 0.67 -1.74 0.84; O -0.08 0.86 1.87; O -1.32 1.45 -0.95; Y -2.82 0.86 1.17; O 1.16 3.02 0.15; Y -0.76 0.28 -3.14; Y 1.89 -0.68 2.60; Y -1.24 -2.28 2.08; Y -0.40 -3.05 -1.31; Y 2.92 1.91 -0.45"}}}, "+5": {"mean_from_its_crystal_eV": {"r²SCAN": 3.68, "r²SCAN+rVV10": 3.3, "PBEsol": 3.33}, "mean_from_the_free_atom_eV": {"r²SCAN": 1.14, "r²SCAN+rVV10": 0.51, "PBEsol": 0.23, "HSE06": 0.16, "DD-PBE0": -0.03}, "r²SCAN_lowest_sites": {"cell 2": {"from_its_crystal_eV": 3.68, "charge_correction_in_that_eV": 1.76, "film's_bonds_changed": {"broken": {"Y–O": 17}, "made": {"Y–O": 18}}, "neighbours_Å": "O 1.91, O 1.92, O 1.95, O 1.96, O 2.01", "guest's_Bader_charge_e": 2.93, "cell's_moment_μB": 0, "lowest_empty_level": {"over_the_film's_valence_edge_eV": 2.38, "share_on_the_guest": 0.25}, "atoms_within_3.6_Å_of_the_guest_xyz": "O 1.73 0.58 0.55; O -0.56 -1.22 1.37; O -0.41 1.01 -1.62; O 0.07 -1.52 -1.23; O -0.93 1.41 1.08; Y -1.88 2.54 -0.74; Y -2.01 -0.72 -2.52; Y -1.87 0.12 2.83; Y 1.12 2.37 2.21; Y 1.14 -3.27 -0.16"}}}}, "doubts": ["Some of these results are doubtful; see the notes after them."], "notes_on_the_results": {"doubts": ["At charge −1 in cell 2, the film is close to its structure at another charge, which ends 0.11 eV lower in r²SCAN once the guest is taken out, and that gain isn't counted here either.", "At charge 0 in cell 2, the film ends 0.11 eV lower in r²SCAN once the guest is taken out again, and that gain isn't counted.", "At charge +1 in cell 2, the film ends 0.11 eV lower in r²SCAN once the guest is taken out again, and that gain isn't counted.", "At charge +4 in cell 2, the film ends 0.05 eV lower in r²SCAN once the guest is taken out again, and that gain isn't counted."]}, "run_times": ["the guest's starting places, by geometry alone: 5 s on 4 vCPUs (AMD EPYC 9755).", "relaxations with a learned potential, and not DFT, 14 runs (106 atoms): 3 to 18 s each on one shared H100.", "relaxations at each charge, in r²SCAN at the searches' cutoff, in our DFT code (106 atoms): 197 s on one H100.", "relaxations at each charge, in r²SCAN at the searches' cutoff, in our DFT code, 8 runs (106 atoms): 615 to 2,328 s each on 4 vCPUs (AMD EPYC 9755).", "relaxations of the film with the guest taken out, in r²SCAN at the searches' cutoff, in our DFT code, 4 runs (105 atoms): 305 to 1,179 s each on 4 vCPUs (AMD EPYC 9755).", "single points in r²SCAN, with the search for lower states, in our DFT code, 5 runs (105 atoms): 88 to 608 s each on 8 vCPUs (AMD EPYC 9755).", "single points in r²SCAN, then r²SCAN+rVV10, then PBEsol, with the search for lower states, in our DFT code, 8 runs (105 to 106 atoms): 120 to 539 s each on 8 vCPUs (AMD EPYC, AMD EPYC 9755).", "single points in HSE06, then DD-PBE0, with the search for lower states, in our DFT code (105 atoms): 14 s on one H200.", "single points in HSE06, then DD-PBE0, with the search for lower states, in our DFT code, 7 runs (106 atoms): 15 to 40 s each on one H100.", "the free atom in r²SCAN, in our DFT code (1 atoms): 38 s on 8 vCPUs (AMD EPYC).", "the free atom in r²SCAN+rVV10, in our DFT code (1 atoms): 64 s on 8 vCPUs (AMD EPYC).", "the free atom in PBEsol, in our DFT code (1 atoms): 25 s on 8 vCPUs (AMD EPYC).", "the free atom in HSE06, in our DFT code (1 atoms): 30 s on 8 vCPUs (AMD EPYC).", "the free atom in DD-PBE0, in our DFT code (1 atoms): 37 s on 8 vCPUs (AMD EPYC 9755).", "the guest's own crystal, relaxed in r²SCAN, in our DFT code (2 atoms): 23 s on 8 vCPUs (AMD EPYC).", "the guest's own crystal, relaxed in r²SCAN+rVV10, in our DFT code (2 atoms): 21 s on 8 vCPUs (AMD EPYC).", "the guest's own crystal, relaxed in PBEsol, in our DFT code (2 atoms): 15 s on 8 vCPUs (AMD EPYC)."]}